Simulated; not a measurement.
{"formula": "Sc4Ni2PdAu", "space_group": "R-3m", "property": "Mössbauer parameters", "of": {"nucleus": "197Au"}, "method": {"name": "r²SCAN", "program": "dft", "known_error": "Those of linear gold(I) were 11 to 38% too small, and those of square-planar gold(III) up to 1.9 mm/s off, most of all where the measured one is near zero. These runs use the DFT code's usual PAW data, as the ground state did."}, "notes": ["The hyperfine field rests on the calculated magnetic order, leaves out its orbital and dipolar parts, which can be as large, and isn't given as a value. It has hardly been tested at this nucleus, and may be several times off.", "Spin–orbit coupling is left out, which can move the gradients at and beside Au. In our tests it moved some heavy elements' by next to nothing, and Bi's in Bi₂Se₃ by over half.", "The gradients are those of the magnetic state, whose order, uneven filling of the orbitals or slight distortion can give a site a gradient or an asymmetry that the structure's symmetry forbids.", "The line was fitted to shifts from −1.47 to +2.45 mm/s, so one outside that range may be further off."], "caution": "The crystal's structure or ground state is in some doubt; see the notes after the results.", "structure": {"cell": {"a": 4.6, "c": 22.563}, "sites": [["Sc", "6c", 0, 0, 0.1231], ["Sc", "6c", 0, 0, 0.3734], ["Ni", "6c", 0, 0, 0.252], ["Pd", "3a", 0, 0, 0], ["Au", "3b", 0, 0, 0.5]], "relaxed_in": "r²SCAN", "starting_structure": "a calculated one from the Alexandria database"}, "values": {"sites": {"Au": {"isomer_shift_mm_per_s": null, "quadrupole_splitting_mm_per_s": -0.05, "Vzz_1e21_V_per_m2": -0.48, "asymmetry": 0, "Vzz_axis": "along c (towards a neighbouring Sc)", "contact_hyperfine_field_T": null}}}, "ground_state": {"method": "r²SCAN", "program": "dft", "energy_above_hull_meV_per_atom": 34, "magnetic_order": "antiferromagnetic", "kind_of_order_is_decided_in_this_method": false}, "notes_on_the_results": {"notes": ["The parameters are for atoms at rest. Velocities are for the γ ray of 77.3 keV. The splitting has the sign of eQVzz, for the ground level's tabulated quadrupole moment Q of +547 mb (Stone, IAEA, INDC(NDS)-0833, 2021).", "At Au the isomer shift comes out as +6.58 mm/s.", "At Au, a coarser mesh of k-points changes the quadrupole splitting by 0.01 mm/s.", "At Au the calculation gives a contact hyperfine field of zero.", "By Löwdin's projections in the DFT code, Au's d orbitals hold 9.56 electrons, and dxy + dx²−y² − (dxz + dyz)/2 − dz² is 0.00, with z along the axis of Vzz. These counts move charge from anions to cations, so they compare only between sites with like neighbours, and to about 0.03 electron. A positive imbalance makes Vzz more positive, but uneven p orbitals, which aren't counted, often outweigh it.", "The isomer shift is against a source in Pt, from the density at the nucleus by a straight line that is fitted to the measured shifts of 12 sites. It misses those by nearly a fifth of their range, so the shift isn't given as a value.", "The remaining notes are on the crystal's structure and ground state.", "The magnetic order is undecided, since the lowest states are too close to rank with confidence. Only some starts reach its moments, and DFT often gives such a metal moments that the real one lacks, so this one's may not be real."]}, "run_times": {"this_property": ["r²SCAN single point with electric field gradients (8 atoms, 2,916 k-points, spin-polarised): 1.9 min on 16 vCPUs (Intel Xeon).", "r²SCAN single point with electric field gradients on a coarser k-mesh as a check (8 atoms, 1,372 k-points, spin-polarised): 6.5 min on 4 vCPUs (Intel Xeon).", "r²SCAN single point (8 atoms, 864 k-points, spin-polarised): 60 s on 16 vCPUs (AMD EPYC).", "Together these used 73 vCPU-minutes."]}}